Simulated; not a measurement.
{"formula": "MoNi4Pd", "space_group": "F-43m", "property": "plasma frequency and Fermi velocity", "method": {"name": "r²SCAN", "program": "The DFT code and BoltzTraP2 26.3.1", "known_error": "In our tests on 28 metals, its plasma frequencies missed the measured ones by 13% in the median and were mostly too high, most of all in the magnets Fe and FeSn, at 1.7 and 2.6 times the measured."}, "notes": ["BoltzTraP2 interpolated the bands from 256 irreducible k-points. The sums over the Fermi surface are at 300 K, without spin–orbit coupling. The plasma frequency is Drude's, unscreened. All electrons are taken to have one mean free path λ, which isn't calculated. Correlations that make electrons heavier are left out.", "These are the figures of the magnetic order that is given, and can change much with that order."], "caution": "The crystal's structure or ground state is in some doubt; see the notes after the results.", "structure": {"cell": {"a": 6.574}, "sites": [["Mo", "4a", 0, 0, 0], ["Ni", "16e", 0.625, 0.625, 0.625], ["Pd", "4c", 0.25, 0.25, 0.25]], "relaxed_in": "r²SCAN", "starting_structure": "a calculated one from the Alexandria database"}, "values": {"plasma_frequency_eV": 3.11, "rms_fermi_velocity_1e5_m_per_s": 2.29, "resistivity_times_mean_free_path_1e-16_ohm_m2": 12.5, "spin_polarisation_of_current_percent": -2}, "ground_state": {"method": "r²SCAN", "program": "dft", "energy_above_hull_meV_per_atom": 24, "magnetic_order": "ferromagnetic", "kind_of_order_is_decided_in_this_method": false}, "notes_on_the_results": {"notes": ["The mean plasma frequency is 2.18 eV for the majority spin and 2.21 eV for the minority spin, which add in squares. In these sums the two spins have 0.47 and 0.36 states per eV and atom, with root-mean-square velocities of 2.13 and 2.48 × 10⁵ m/s. With one relaxation time, the current's spin polarisation is 2%, in favour of the minority spin.", "The remaining notes are on the crystal's structure and ground state.", "The magnetic order is undecided, since the lowest states are too close to rank with confidence. DFT often gives a metal weak moments that the real one lacks, so this one's may not be real."]}, "run_times": {"this_property": ["r²SCAN single point with band energies, 2 runs (6 atoms, 12×12×12 k-mesh, spin-polarised): 25 s (bands at 45 k-points) and 29 s (bands at 104 k-points) on 4 vCPUs (AMD EPYC).", "r²SCAN single point with band energies, 3 runs (6 atoms, 12×12×12 k-mesh, spin-polarised): from 16 s (bands at 256 k-points) to 23 s (bands at 320 k-points) on 16 vCPUs (AMD EPYC), summing to 61 s.", "BoltzTraP2, band interpolation and Boltzmann transport, 3 runs (6 atoms, 12 bands): from 9 s (45 irreducible k-points) to 14 s (256 irreducible k-points) on 4 vCPUs (AMD EPYC), summing to 33 s.", "Together these used 22 vCPU-minutes."]}}